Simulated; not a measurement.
{"subject": "Segregation of F as an interstitial to the coincidence interface of C54 TiSi2(001) with N-terminated wurtzite AlN(000-1)", "series": ["Guests as interstitials at the coincidence interface of C54 TiSi2(001) with N-terminated wurtzite AlN(000-1), in which the guest changes", "F as an interstitial at the interfaces of TiSi2 (C54), in which the other material or the faces that meet changes"], "method": "Plane-wave PAW r²SCAN, at a cutoff of 570 eV, with no spin–orbit coupling, zero-point energy or entropy. The periodic cell has 153 sites and one guest for every 0.79 nm² of the interface, 9.5 Å from its images. Its size is fixed, and its second interface, whose atoms are held, is 15.0 Å away across the TiSi2. The learned potential PET-MAD proposed forms at the interface from 78 starts. r²SCAN relaxed 6 of those forms, mostly the likeliest to be lowest. The perfect crystal, in a cell of 96 sites, was searched likewise. Throughout, the perfect crystal included, the guest is an added atom. It may prefer another sort of site, which isn't compared here. A guest beside a vacancy wasn't tried, and a large one may lie lower there. Nor was it tried on the sites of the AlN or inside that, where it may lie lower. Relaxations ran to 0.015 eV/Å, looser than the program's default, on 6 k-points with a Gaussian smearing of 0.25 eV. Each energy is a single point on 28 k-points, at a smearing of 0.15 eV, with a search for lower electronic states, extrapolated to no smearing. In those the program solves a few k-points and interpolates to the rest, which isn't its default, and the search's trials take a coarser mesh. The other cells' meshes are about as dense. The other methods are such single points on r²SCAN's lowest structures, scaled to their own volume of TiSi2: PBEsol (510 eV, lengths × 0.996) and RPBE (510 eV, lengths × 1.0114). Neighbours are an element's atoms up to 1.25 times as far as its nearest. A segregation energy is a form's energy less that of the guest's lowest form in the perfect crystal, so a negative one means that the interface binds it. Whether the guest would dissolve or precipitate isn't tested.", "known_errors": "In our tests on 6 cases at interfaces, twice the area moved the lowest segregation energy by 0.04 eV on average (8% of the mean size, and at most 0.11 eV), and the change in the work of separation by 0.07 eV on average (8% of the mean size, and at most 0.18 eV). Harder searches on other potentials found a form over 0.05 eV lower, in the bulk or at the interface, in none of 20 random cases, and on the faces in 4 of 20. None of those tests had a compound wire or SiO2. An added guest in a conducting compound has many forms. ", "lab_check": "Too few measurements could be compared to pass or fail our segregation energies at interfaces. Against the only one, a loosely measured enthalpy at Al's interface with Al₂O₃, r²SCAN bound the guest too weakly, by 57% of the measured size.", "clean_interface": {"method": "r²SCAN", "surface_cells_of_wire_and_partner": [4, 9], "angle_between_their_shortest_lattice_vectors_deg": 0.1, "wire_strain_percent": 0, "partner_principal_strains_percent": [2.5, 1.9], "wire_thickness_A": 15.0, "partner_thickness_A": 10.2, "wire_atoms_in_a_full_layer": 12, "wire_atoms_added_at_the_interface": -3, "wires_outer_layers": [{"atoms": 9, "spacing_from_the_partners_first_layer_A": 1.87}], "pairs_across_the_interface": {"Si-Al": {"shortest_A": 2.66, "within_2.78_A": {"pairs_per_nm2": 6.4, "mean_A": 2.73}}, "Si-N": {"shortest_A": 1.81, "within_2.18_A": {"pairs_per_nm2": 7.6, "mean_A": 1.86}}, "Ti-Al": {"shortest_A": 2.98, "within_3.37_A": {"pairs_per_nm2": 11.4, "mean_A": 3.1}}, "Ti-N": {"shortest_A": 2.06, "within_2.77_A": {"pairs_per_nm2": 3.8, "mean_A": 2.1}}}, "work_of_separation_J_m2": 3.67, "parted_face": "The faces keep the interface's own arrangement or number of atoms, so they aren't both perfect.", "work_of_adhesion_against_a_perfect_face_J_m2": 3.33, "work_of_parting_one_layer_within_the_wire_J_m2": 2.98, "found_by": "learned potentials' searches over translations and the number of the wire's formula units, with the lowest forms relaxed in r²SCAN. The orientation and termination were chosen, and the interface was kept sharp.", "antisites": "Unlike atoms of the wire have changed places beside the clean interface, so some may lie on the other element's sites. Sites here are named by their atoms in the clean cell. So a guest or vacancy in such an atom's place is really on the other sublattice, and its binding includes that antisite's removal, while the other element in its place restores the crystal's order."}, "in_the_perfect_crystal": [{"form": "interstitial", "r²SCAN": {"nearest_site_of_the_clean_cell_A": 1.02, "guest_to_neighbours_A": {"Si": [1.73], "Ti": [1.97, 2.13]}, "guest_Voronoi_volume_A3": 11.0, "largest_move_of_the_host_A": 0.84, "guest_Bader_charge_e": -0.95, "guest_Hirshfeld_moment_muB": 0.0}, "PBEsol": {"guest_Hirshfeld_moment_muB": 0.0}, "RPBE": {"guest_Hirshfeld_moment_muB": 0.0}}, {"form": "interstitial", "r²SCAN": {"nearest_site_of_the_clean_cell_A": 1.15, "guest_to_neighbours_A": {"Si": [1.77, 2.12], "Ti": [2.27, 2.3]}, "guest_Voronoi_volume_A3": 11.3, "largest_move_of_the_host_A": 0.8, "guest_Bader_charge_e": -0.98, "guest_Hirshfeld_moment_muB": 0.0, "above_the_lowest_eV": 0.03}}], "at_the_interface": [{"form": "near a site of Si, whose atom it has pushed into a hole, 0.9 Å from the plane", "such_places_per_nm2": 1.27, "r²SCAN": {"site_without_the_guest": {"neighbours": "1 N at a mean 1.82 Å, 2 Ti at a mean 2.51 Å and 2 Si at a mean 2.67 Å", "Voronoi_volume_A3": 15.7}, "guest_off_that_site_A": 1.09, "guest_to_neighbours_A": {"Ti": [2.04, 2.05, 2.16], "N": [2.72, 2.77, 2.9]}, "guest_Voronoi_volume_A3": 13.5, "largest_move_of_the_host_but_for_the_pushed_atom_A": 0.62, "guest_Bader_charge_e": -0.81, "guest_Hirshfeld_moment_muB": 0.0, "segregation_energy_eV": -3.57}, "PBEsol": {"guest_Hirshfeld_moment_muB": 0.0}, "RPBE": {"guest_Hirshfeld_moment_muB": 0.0}}, {"form": "interstitial, 0.9 Å from the plane", "such_places_per_nm2": 1.27, "r²SCAN": {"nearest_site_of_the_clean_cell_A": 1.26, "guest_to_neighbours_A": {"Ti": [1.99, 2.05, 2.18], "Si": [2.36, 2.93], "N": [2.51, 2.67, 2.86]}, "guest_Voronoi_volume_A3": 11.7, "largest_move_of_the_host_A": 1.14, "guest_Bader_charge_e": -0.83, "guest_Hirshfeld_moment_muB": 0.0, "segregation_energy_eV": -3.13}}, {"form": "interstitial, 1.1 Å from the plane", "such_places_per_nm2": 1.27, "r²SCAN": {"nearest_site_of_the_clean_cell_A": 1.59, "guest_to_neighbours_A": {"Si": [1.94], "Ti": [2.1, 2.11], "N": [2.48, 2.83, 2.96]}, "guest_Voronoi_volume_A3": 13.1, "largest_move_of_the_host_A": 0.45, "guest_Bader_charge_e": -0.9, "guest_Hirshfeld_moment_muB": 0.0, "segregation_energy_eV": -2.77}}, {"form": "interstitial, 1.1 Å from the plane", "such_places_per_nm2": 1.27, "r²SCAN": {"nearest_site_of_the_clean_cell_A": 1.55, "guest_to_neighbours_A": {"Si": [1.95], "Ti": [2.1, 2.12], "N": [2.47, 2.81, 2.9], "Al": [2.51]}, "guest_Voronoi_volume_A3": 13.1, "largest_move_of_the_host_A": 0.48, "guest_Bader_charge_e": -0.91, "guest_Hirshfeld_moment_muB": 0.0, "segregation_energy_eV": -2.77}}, {"form": "interstitial, 0.6 Å from the plane", "such_places_per_nm2": 1.27, "r²SCAN": {"nearest_site_of_the_clean_cell_A": 1.6, "guest_to_neighbours_A": {"Si": [1.91], "Al": [2.05], "Ti": [2.09, 2.13], "N": [2.45, 2.46, 2.53]}, "guest_Voronoi_volume_A3": 11.2, "largest_move_of_the_host_A": 0.31, "guest_Bader_charge_e": -0.94, "guest_Hirshfeld_moment_muB": 0.0, "segregation_energy_eV": -2.72}}], "lowest_form": {"segregation_energy_eV": {"r²SCAN": -3.57, "PBEsol": -3.34, "RPBE": -3.38}, "agreement": "The methods agree on the sign. In r²SCAN, PBEsol and RPBE the interface binds the guest. They span 0.23 eV, or 6% of the largest."}, "cohesion": {"method": "The cell is parted between its two materials by 13 Å of vacuum, with a dipole correction, and relaxed. The change in the work of separation is the guest's energy on the faces less that in its lowest form at the interface (Rice and Wang's measure), so a positive one strengthens it and a negative one embrittles it. This is ideal brittle parting, with no plasticity, and it matters only as far as the guest gathers there. r²SCAN relaxed 9 forms on the faces, all but one from the potential. The two materials stay joined at the cell's second interface.", "lab_check": "This sort missed its lab check, of the sign of a guest's effect on adhesion. With the guest in the lowest form that counted on either face, r²SCAN (in some cases r²SCAN+rVV10) had the right sign in 12 of 13 cases where it lowers a measured adhesion, and in 6 of 11 where it raises one (3 of 11 before we found values on oxides' faces unsound, and stopped counting them). With the guest kept on the wire's face those were 9 of 13 and 9 of 11. Most of the measurements are loose, and a bare face can be far more reactive than a real one.", "doubts": ["Some of these results are doubtful; see the notes after them."], "with_the_guest_on_the_face_of_the_wire": {"form": "added, 0.8 Å beyond the outermost plane of the face of TiSi2", "r²SCAN": {"guest_to_neighbours_A": {"Ti": [1.97, 2.01]}, "largest_move_of_the_host_A": 0.11, "guest_Bader_charge_e": -0.76, "guest_Hirshfeld_moment_muB": 0.0, "change_in_work_function_eV": 0.21, "segregation_energy_eV": -5.38}, "PBEsol": {"guest_Hirshfeld_moment_muB": 0.0}, "RPBE": {"guest_Hirshfeld_moment_muB": 0.0}, "change_in_work_of_separation_eV_per_guest": {"r²SCAN": -1.81, "PBEsol": -2.07, "RPBE": -2.02}, "at_this_coverage": {"r²SCAN": {"J_m2": -0.37, "percent_of_the_clean_work": -10.0}}, "agreement": "The methods agree on the sign. In r²SCAN, PBEsol and RPBE it lowers the work of separation of the interface. They span 0.26 eV, or 13% of the largest."}, "with_the_guest_on_the_face_of_the_other_material": {"form": "added, on an atom of Al that has come out through the N layer of the face of AlN", "r²SCAN": {"guest_to_neighbours_A": {"Al": [1.67]}, "largest_move_of_the_host_A": 0.87, "guest_Bader_charge_e": -0.87, "guest_Hirshfeld_moment_muB": 0.05, "change_in_work_function_eV": 0.88, "segregation_energy_eV": -2.28}, "PBEsol": {"guest_Hirshfeld_moment_muB": 0.07}, "RPBE": {"guest_Hirshfeld_moment_muB": 0.06}, "change_in_work_of_separation_eV_per_guest": {"r²SCAN": 1.29, "PBEsol": 1.12, "RPBE": 0.79}, "at_this_coverage": {"r²SCAN": {"J_m2": 0.26, "percent_of_the_clean_work": 7.2}}, "agreement": "The methods agree on the sign. In r²SCAN, PBEsol and RPBE it raises the work of this parting, which isn't the easiest. They span 0.50 eV, or 39% of the largest."}, "notes_on_the_results": {"doubts": ["Relaxed again without the guest, the host of the form on the TiSi2 ends in another form, 0.30 eV below the clean parted cell in r²SCAN. The guest's energies there count from that host. If it takes that form only once the guest has gone, they're too high by as much.", "A form on the AlN that relaxed about 2.2 eV lower than the one given there isn't counted, since in it the guest has sunk into the other material, or displaced one of its atoms.", "In r²SCAN, PBEsol and RPBE, on the faces, the cell without the guest is magnetic, and the guest can change its moments.", "The clean TiSi2 parts more easily within itself, so this isn't where the joint would break, and its own atoms may also gain by staying on the other face.", "So its faces are metastable, and the value of a guest that disturbs them is unsure by up to about 1.1 eV."]}}, "structure": {"about": "The lowest form at the interface, relaxed in r²SCAN, in Å, from the guest outwards. The interface is normal to z.", "cell": [[9.515, 0.0, 0.0], [4.715, 8.265, 0.0], [1.303, 1.547, 25.13]], "atoms": "F 0.00 0.00 0.00; Ti -1.96 -0.54 -0.12; Ti -0.47 1.99 -0.09; Ti 0.43 -0.53 -2.05; N 1.33 -0.63 2.29; N -1.87 -0.62 1.95; Al -0.27 -1.51 2.43; Si 2.77 -0.36 -0.69; N -0.32 2.13 1.94; Al 1.27 1.20 2.43; Si -1.83 0.92 -2.23; Si -0.80 -3.03 -0.06; Si 2.23 2.30 -0.05; Al -1.90 1.20 2.40; Si 0.52 2.27 -2.32; Si -1.96 -1.90 -2.20; Si -3.04 1.81 -0.07; N -0.26 -3.35 1.69; Si 0.50 -3.31 -2.05; N 2.85 2.14 1.71; Si 2.68 -2.12 -2.20; Si 3.16 1.24 -2.26; Al 2.88 -1.54 2.46; Si -0.68 0.18 -4.30; Al -3.37 -1.58 2.50; Ti -1.88 3.60 -2.10; N -0.33 -1.57 4.33; Al -0.25 3.96 2.42; Ti -3.35 -3.22 -0.15; N 1.30 1.30 4.33; Ti -4.21 -0.36 -2.10; Si 1.73 -1.12 -4.28; N -1.91 1.23 4.30; Al 1.30 -0.61 4.66; Ti 1.73 1.58 -4.35; Si -4.81 -1.16 0.25; Ti -0.67 -2.58 -4.28; Al 4.44 1.22 2.31; N -3.39 -3.38 1.96; Ti 2.88 3.73 -2.18; Al -1.87 -0.61 4.88; Al -0.31 2.17 4.82; Si -0.70 2.96 -4.34; N -4.99 -0.66 1.95; Si -3.06 -1.17 -4.30; Al 2.89 3.98 2.37; N 2.96 -1.57 4.35; Ti -3.08 1.59 -4.30; N -3.43 -1.54 4.37; Si -4.27 -3.16 -2.38; N -0.30 3.99 4.31; Si 4.03 0.13 -4.32; Al -0.26 -3.37 4.87; Al 2.89 2.17 4.84; Si 1.67 -3.97 -4.32; Si 5.29 2.42 -2.11; N 4.45 1.24 4.22; N 2.90 3.98 4.27; Si -0.63 -1.18 -6.44; Al 2.91 -3.38 4.84; N 6.00 2.15 1.70; Si -3.06 -3.94 -4.38; Si 4.10 3.00 -4.33; Ti -0.68 1.55 -6.46; Si 1.67 0.16 -6.47; N 1.29 -0.60 6.66; Al -3.42 -3.37 4.86; Si -5.97 -3.39 0.05; Al -5.02 -0.61 4.84; N -0.31 2.18 6.71; N -1.87 -0.59 6.79; Si -3.09 0.18 -6.44; Ti 1.73 -2.55 -6.45; Si 1.72 2.96 -6.47; Al 1.28 1.24 7.17; Al -0.26 -1.50 7.31; Ti -5.49 -2.56 -4.39; N -0.27 -3.35 6.78; Ti -3.04 -2.54 -6.46; Al 6.03 4.00 2.26; Si -0.68 -3.95 -6.44; N -6.57 -3.37 1.78; Al -1.89 1.26 7.26; N 2.89 2.19 6.72; Si -3.03 2.96 -6.45; Ti 4.08 1.56 -6.44; Al 2.87 -1.51 7.19; Al 6.03 2.17 4.81; N 2.89 -3.37 6.73; N 4.49 -0.58 6.73; Al -3.45 -1.50 7.33; N -3.42 -3.35 6.78; Al -0.31 4.00 7.27; N 6.03 4.00 4.19; Si -5.38 -1.16 -6.48; Al 4.47 1.25 7.23; Si 0.54 0.83 -8.61; Ti -1.87 -0.52 -8.56; Si 0.48 -1.90 -8.60; Al 2.87 3.99 7.35; Si -1.91 2.22 -8.58; Ti 2.89 -0.54 -8.61; N 1.27 1.28 9.06; Si 2.85 2.17 -8.54; N 6.04 2.19 6.70; Ti 0.50 3.60 -8.57; Si -1.82 -3.25 -8.54; Si -5.44 -3.97 -6.48; N -0.28 -1.47 9.29; N -1.89 1.28 9.16; Si -4.22 0.87 -8.57; N 2.88 -1.50 9.08; Ti 0.53 -4.65 -8.57; Si -4.27 -1.91 -8.59; Al 1.39 -0.51 9.71; Al -0.27 2.17 9.69; Al -1.87 -0.52 9.82; N -0.33 4.01 9.18; N -3.47 -1.48 9.29; N 4.46 1.27 9.08; Al 6.03 4.00 7.31; Al 2.87 2.07 9.72; Al -0.25 -3.33 9.88; N 2.85 4.00 9.31; Al 4.39 -0.52 9.73; Al 2.91 -3.30 9.74; Ti 0.53 -0.54 -10.83; Si -1.81 0.86 -10.71; Si 0.48 2.20 -10.69; Al -3.48 -3.34 9.84; Si -1.86 -1.93 -10.68; Si 2.94 0.86 -10.73; Si 0.60 -3.27 -10.72; Si -6.58 -3.24 -8.61; Si 2.85 -1.93 -10.79; Ti -4.23 -0.53 -10.73; Al 6.03 2.15 9.73; Ti -1.83 -4.67 -10.59; N 6.03 4.01 9.21; Si -4.21 -3.28 -10.69; Si 5.22 2.21 -10.70; Si 2.97 0.33 11.92; Si 0.44 1.70 12.21; Ti 0.60 -1.10 12.34; Si -1.74 0.16 12.31; Si -1.67 -2.48 12.45; Si 2.95 -2.55 12.20; Ti -1.78 3.07 12.34; Ti -4.07 -1.11 12.28; Ti 2.98 3.10 12.33; Si 0.76 4.52 12.32; Ti -6.60 -4.67 -10.74; Si 5.44 1.73 12.20; Si 5.27 4.49 12.34"}, "run_times": ["relaxations with the learned potential PET-MAD, which propose the guest's sites, 4 runs (96 to 153 atoms): 224 to 693 s each on 16 vCPUs (AMD EPYC, Intel Xeon).", "r²SCAN relaxation, 21 runs (96 to 154 atoms): 132 to 963 s each on 8 vCPUs (AMD EPYC, AMD EPYC 9755, Intel Xeon).", "r²SCAN single point, with a search for lower electronic states, in the DFT code, 3 runs (96 to 97 atoms): 451 to 560 s each on 8 vCPUs (AMD EPYC).", "PBEsol stresses of the perfect crystal, for its lattice, in the DFT code (6 atoms): 76 s on 16 vCPUs (AMD EPYC).", "PBEsol single point, with a search for lower electronic states, in the DFT code, 2 runs (96 to 97 atoms): 316 to 319 s each on 8 vCPUs (AMD EPYC).", "RPBE stresses of the perfect crystal, for its lattice, in the DFT code (6 atoms): 59 s on 16 vCPUs (AMD EPYC).", "RPBE single point, with a search for lower electronic states, in the DFT code, 2 runs (96 to 97 atoms): 223 to 255 s each on 8 vCPUs (AMD EPYC).", "r²SCAN single point, with a search for lower electronic states, in the DFT code, 6 runs (153 to 154 atoms): 622 to 1,953 s each on 16 vCPUs (AMD EPYC, AMD EPYC 9755, Intel Xeon).", "PBEsol single point, with a search for lower electronic states, in the DFT code, 2 runs (153 to 154 atoms): 394 to 430 s each on 16 vCPUs (Intel Xeon, Intel Xeon 6975P-C).", "RPBE single point, with a search for lower electronic states, in the DFT code, 2 runs (153 to 154 atoms): 256 to 621 s each on 16 vCPUs (Intel Xeon).", "r²SCAN relaxation, 10 runs (153 to 154 atoms): 850 to 3,132 s each on 16 vCPUs (AMD EPYC, Intel Xeon).", "r²SCAN single point, with a search for lower electronic states, in the DFT code, 4 runs (153 to 154 atoms): 162 to 184 s each on one H100.", "r²SCAN relaxation, 5 runs (153 to 154 atoms): 35 to 80 s each on one H100.", "PBEsol single point, with a search for lower electronic states, in the DFT code, 4 runs (153 to 154 atoms): 97 to 114 s each on one H100.", "RPBE single point, with a search for lower electronic states, in the DFT code, 4 runs (153 to 154 atoms): 65 to 82 s each on one H100."]}